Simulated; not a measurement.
{"formula": "La2Ni2In", "space_group": "P4/mbm", "property": "surface energy and work function", "of": {"face": "(1 0 0)", "termination": "La, with Ni at 0.47 Å beneath it as cut"}, "method": {"name": "r²SCAN on a slab", "program": "dft", "known_error": "In our r²SCAN tests, work functions were 0.2 eV too low on average and up to 0.7 (37 faces of 16 crystals), and five elements' mean surface energies within 21% of measurement; compounds' are untested."}, "notes": ["The slab has no spin, so any moment that Ni would take up at the face is left out.", "The surface stress is rough: in our test on one face of a metal, it went from 0.8 to 1.9 N/m with the mesh and the thickness.", "The cut breaks 13.5 La–In (3.41 Å), 13.5 La–La (3.96 Å), 13.5 La–Ni (2.95 Å) and 6.8 Ni–In (3.05 Å) bonds per nm², for the two new faces together.", "The slab is bare and stoichiometric. A learned potential (PET-OMat) chose its cut and starting positions, from which r²SCAN relaxed it. A reconstruction may have been missed, and no other thickness was tried.", "The remaining notes are on the crystal's structure and ground state.", "A real form can lie above another if it is made at high pressure or temperature. DFT can also misrank two forms, as r²SCAN puts rutile above anatase, and hcp Co above bcc."], "caution": "Some of these results are doubtful; see the notes after them.", "values": {"surface_energy_J_per_m2": 1.11, "work_function_eV": 2.53, "tensile_surface_stress_averaged_over_directions_N_per_m": 1.1, "outer_atoms_move_out_from_slab_middle_A": {"La": 0.03}}, "structure": {"cell": {"a": 7.615, "c": 3.889}, "sites": [["La", "4g", 0.1779, 0.6779, 0], ["Ni", "4h", 0.3834, 0.8834, 0.5], ["In", "2b", 0, 0, 0.5]], "relaxed_in": "r²SCAN", "starting_structure": "a calculated one from the Materials Project", "slab": {"atoms": 20, "thickness_A": 15.2, "surface_cell": {"a": 3.89, "b": 7.62, "gamma": 90.0}}}, "ground_state": {"method": "r²SCAN", "program": "dft", "energy_above_hull_meV_per_atom": 16, "magnetic_order": "none"}, "notes_on_the_results": {"notes": ["Another cut of this face, which the learned potential puts about as low or lower, wasn't calculated to the end or failed a check.", "The remaining notes are on the crystal's structure and ground state.", "The crystal's relaxation began in space group Pbam with 10 atoms in the primitive cell, and ended within 0.03 Å of the higher symmetry of space group P4/mbm.", "The crystal lies 16 meV per atom above another structure of this formula, one built by analogy with a form of Sm₂Ni₂In, in space group Cmmm."]}, "run_times": {"this_property": ["The learned potential PET-OMat, first guess at the structure, which DFT may not use (10 atoms): 9 s on 4 vCPUs (Intel Xeon).", "The learned potential PET-OMat, screening and relaxations of candidate slabs, 3 runs (at most 112 atoms): from 57 s (1 face) to 4.3 min (11 faces) on 16 vCPUs (AMD EPYC), summing to 6.2 min.", "r²SCAN relaxation in a fixed cell, 5 runs (cell with vacuum): from 59 s (40 atoms, 20 k-points, 5 steps) to 4.2 min (40 atoms, 30 k-points, 6 steps) on 16 vCPUs, summing to 11 min.", "r²SCAN single point, 10 runs: from 27 s (20 atoms, 504 k-points) to 4.7 min (60 atoms, 42 k-points, cell with vacuum) on 16 vCPUs, summing to 14 min.", "Together these used 8.3 vCPU-hours.", "These runs were for 5 cuts of its faces together."]}}